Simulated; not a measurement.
{"formula": "Ti6NiGa2", "space_group": "P-62m", "property": "a calculation that gave no result", "of": {"calculation": "magnetocrystalline anisotropy", "settings": {"functional": "r2SCAN", "self-consistent": false}}, "method": {"name": "magnetocrystalline anisotropy, for the crystal as relaxed in r²SCAN", "program": "dft"}, "notes": ["The remaining notes are on the crystal's structure and ground state.", "r²SCAN can give a metal moments that are too large, or that the real one lacks, and can choose the wrong order."], "structure": {"cell": {"a": 7.301, "c": 3.116}, "sites": [["Ti", "3f", 0.3972, 0, 0], ["Ti", "3g", 0.7441, 0, 0.5], ["Ni", "1a", 0, 0, 0], ["Ga", "2d", "1/3", "2/3", 0.5]], "relaxed_in": "r²SCAN", "starting_structure": "a calculated one from the Alexandria database"}, "ground_state": {"method": "r²SCAN", "program": "dft", "energy_above_hull_meV_per_atom": 0, "magnetic_order": "antiferromagnetic"}, "notes_on_the_results": {"notes": ["The anisotropy is not settled, since the spins' response to spin–orbit coupling could not be solved."]}, "run_times": {"this_calculation": ["r²SCAN single point with force-theorem magnetic anisotropy, stopped by an error (18 atoms, 135 k-points, spin-polarised): 1.8 min on 16 vCPUs (AMD EPYC)."]}}